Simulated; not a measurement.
{"material": "Hf0.5Zr0.5O2 with Sc on 12.5% of the cation sites and compensating vacancies on 3.12% of the O sites, as a (001) film at 0% biaxial strain", "series": ["Hf0.5Zr0.5O2 with 2n Sc on cation sites and n anion vacancies, in a cell of 32 formula units, as a (001) film at 0% strain: the number n changes", "Hf0.5Zr0.5O2 with 4 X on cation sites and 2 anion vacancies, in a cell of 32 formula units, as a (001) film at 0% strain: the element X changes", "Fluorite oxides with 4 Sc on cation sites and 2 anion vacancies, in a cell of 32 formula units, as a (001) film at 0% strain: the host changes", "Hf0.5Zr0.5O2 with 4 Sc on cation sites and 2 anion vacancies, in a cell of 32 formula units, as a (001) film: the strain changes"], "method": "Plane-wave PAW DFT in our DFT code, with static nuclei, in a neutral periodic cell of 32 formula units, Hf14Zr14Sc4O62. Structures were searched with the learned potential PET-MAD, which also proposed the steps, and relaxed on r²SCAN+rVV10's forces at the k-point (¼, ¼, ¼). Values in r²SCAN, PBEsol and LDA are each relaxed again in that functional, on its own lattice, and HSE06's are single points on the r²SCAN+rVV10 structures. Energies, gaps and charges are taken on four k-points that include Γ, after a search for lower electronic states, which also tries spin in the main method, and in the others if the gap is narrow. A gap is between the last filled and the first empty level there, a defect's included. The smooth cutoff is centred at 570 eV, or 510 eV in HSE06. The film is a bulk cell with no surfaces, whose plane is held at this strain from the same composition's stress-free polar phase (positive is tensile). It can stretch and shear out of that plane. The polar phase's long axis is a, its polar and spacer layers alternate along b, and its polar axis is c. Space groups are those of the pure oxides. Each phase was tested for a plateau by relaxing its atoms further, towards 0.001 eV/Å, and then its cell if they moved, and any fall of over 0.5 meV per formula unit was kept. The cations are in one fixed quasi-random arrangement. Coordinations are Hoppe's effective ones, with their weighted bond lengths. PET-MAD tried each compensating vacancy or guest anion on each site in turn, separately in each stress-free phase. With several such vacancies that reaches only a few of their arrangements, so a phase's lowest one may lie several to tens of meV per formula unit under the one that is given. The search for the tetragonal phase leans against forms in which Hf and Zr lose their eighth bond, and of two searches for a sevenfold phase, one that keeps it whole is preferred to one that half collapses. Each rival phase is clamped to the same plane, in the lowest of the orientations that fit it best. The polar phase has the film's named orientation, and is listed again in its own lowest one, which is the fair match for its rivals. Lattices are in the first one's axes. The orientations that are tried follow the pure phase's shape and symmetry, so with dopants or vacancies an untried one can lie lower. The other methods keep the main one's orientations, which needn't be their lowest, as the functionals differ in how far they favour a denser one. A phase that wasn't found may last in an orientation that fits less well. Two cells' levels are lined up by the mean electrostatic potential at their O atoms. There is no vibrational, surface or interface energy.", "known_errors": ["The checks against measurements give mean differences, for r²SCAN+rVV10 unless another method is named. Our marks were set beforehand. A value's is in brackets, and changes between compositions or stresses have to be within 50% of their size, with 80% going the right way.", "The polar phase's lattice constants, against measured ones of HfO2 with Ce, Y or Zr and of ZrO2: 0.6% off on 16 values (mark 1%). This met our marks.", "The HSE06 gap, against a film of Hf0.5Zr0.5O2: 6% too high on 1 value (mark 10%). This met our marks.", "The tetragonal phase's energy over the monoclinic's at 0 K, against the heats of that change in hot HfO2 and ZrO2: 28% too high on 2 values (mark 30%); the change is 98% off. This missed our marks.", "Whether the dopants with which one lab found a high remanent polarisation (Y, La, Sr, Ba, Nd, Sm and Er) favour polar over monoclinic HfO2, at 6.25%, more than those with a low one (Al, Ga, In, Mg, Co and Ni): 42 of 42 pairs go the right way. This met our marks. The order within either group wasn't tested.", "Which way HfO2's phases move with more Y, Sr, Ba, Mg or Ce, against experiment: 5 of 6 go the right way. This met our marks. The wrong one is Mg's.", "Other dopants weren't checked, nor the effects of vacancies or strain.", "VASP's r²SCAN+rVV10 differs by 6% on 23 energies (of 36 meV per formula unit on average).", "In undoped crystals, on 33 energies (of 47 meV per formula unit on average), the differences from the RPA are 6% for r²SCAN+rVV10, 33% for r²SCAN, 13% for PBEsol, 35% for LDA and 50% for HSE06.", "A doped cell's stress-free phases are searched twice, the second time harder. So a lower form may remain.", "Another quasi-random arrangement of the dopants changed 84 energies between phases by 24% on average, and 28 meV per formula unit at most."], "doubts": ["Some of these results are doubtful; see the notes after them."], "lowest_of_these": {"r²SCAN+rVV10": "monoclinic", "r²SCAN": "monoclinic", "PBEsol": "monoclinic", "LDA": "monoclinic", "HSE06": "monoclinic"}, "phases": {"polar orthorhombic (Pca2₁)": {"search": "PET-MAD relaxed 17 starts, of which 17 kept this phase, and r²SCAN+rVV10 refined 1.", "r²SCAN+rVV10": {"a_b_c_A": [5.216, 5.044, 5.084], "angles_deg": [89.5, 89.9, 90.0], "volume_per_cation_site_A3": 33.44, "by_element": {"Sc": {"coordination": 6.2, "bond_A": 2.136, "bader_charge_e": 2.12}, "Hf": {"coordination": 6.7, "bond_A": 2.126, "bader_charge_e": 2.73}, "Zr": {"coordination": 6.5, "bond_A": 2.137, "bader_charge_e": 2.68}, "O": {"coordination": 3.4, "bond_A": 2.133, "bader_charge_e": -1.36}}, "mean_anion_shifts_from_fluorite_A": {"tetragonal_along_a": 0.307, "polar_along_c": 0.222, "antipolar_along_c": 0.22}, "mean_stress_in_the_plane_GPa": 0.0, "rms_shift_from_the_pure_phase_A": 0.18}, "r²SCAN": {"a_b_c_A": [5.235, 5.054, 5.096], "angles_deg": [89.5, 89.9, 90.0]}, "PBEsol": {"a_b_c_A": [5.209, 5.038, 5.076], "angles_deg": [89.5, 89.9, 90.0]}, "LDA": {"a_b_c_A": [5.142, 5.006, 5.033], "angles_deg": [89.7, 89.7, 90.0]}, "gap_eV": {"r²SCAN+rVV10": 4.09, "r²SCAN": 4.11, "PBEsol": 3.64, "LDA": 3.68, "HSE06": 5.23}, "lowest_sites_found": [{"what": "anion vacancy", "bonded_sites": ["Hf", "Sc", "Zr"], "nearest_dopant_A": 2.0, "nearest_vacancy_A": 5.8}, {"what": "anion vacancy", "bonded_sites": ["Sc", "Zr", "Zr"], "nearest_dopant_A": 2.2, "nearest_vacancy_A": 5.8}]}, "monoclinic (P2₁/c)": {"search": "PET-MAD relaxed 20 starts, of which 20 kept this phase, and r²SCAN+rVV10 refined 4.", "r²SCAN+rVV10": {"a_b_c_A": [5.216, 5.044, 5.28], "angles_deg": [98.7, 90.0, 90.0], "volume_per_cation_site_A3": 34.33, "by_element": {"Sc": {"bond_A": 2.119, "bader_charge_e": 2.11}, "Hf": {"coordination": 6.5, "bond_A": 2.115, "bader_charge_e": 2.71}, "Zr": {"bond_A": 2.132, "bader_charge_e": 2.67}, "O": {"coordination": 3.4, "bond_A": 2.124, "bader_charge_e": -1.35}}, "mean_stress_in_the_plane_GPa": -1.7}, "r²SCAN": {"a_b_c_A": [5.235, 5.054, 5.303], "angles_deg": [98.8, 90.0, 90.0]}, "PBEsol": {"a_b_c_A": [5.209, 5.038, 5.283], "angles_deg": [99.0, 90.0, 90.0]}, "LDA": {"a_b_c_A": [5.142, 5.006, 5.244], "angles_deg": [99.0, 90.1, 90.0]}, "gap_eV": {"r²SCAN+rVV10": 3.95, "r²SCAN": 3.99, "PBEsol": 3.54, "LDA": 3.48, "HSE06": 5.08}, "last_filled_and_first_empty_levels'_shifts_from_the_polar_phase_eV": {"HSE06": [-0.06, -0.22]}, "lowest_sites_found": [{"what": "anion vacancy", "bonded_sites": ["Hf", "Sc", "Zr"], "nearest_dopant_A": 2.0, "nearest_vacancy_A": 3.9}, {"what": "anion vacancy", "bonded_sites": ["Hf", "Hf", "Sc"], "nearest_dopant_A": 2.1, "nearest_vacancy_A": 3.9}]}, "antipolar orthorhombic (Pbca)": {"search": "PET-MAD relaxed 19 starts, of which 19 kept this phase, and r²SCAN+rVV10 refined 2.", "r²SCAN+rVV10": {"a_b_c_A": [5.216, 5.044, 5.08], "angles_deg": [90.6, 89.2, 90.0], "volume_per_cation_site_A3": 33.41, "by_element": {"Sc": {"bond_A": 2.142, "bader_charge_e": 2.12}, "Hf": {"coordination": 6.7, "bond_A": 2.128, "bader_charge_e": 2.72}, "Zr": {"bond_A": 2.145, "bader_charge_e": 2.68}, "O": {"coordination": 3.4, "bond_A": 2.137, "bader_charge_e": -1.36}}, "mean_stress_in_the_plane_GPa": 1.7}, "r²SCAN": {"a_b_c_A": [5.235, 5.054, 5.092], "angles_deg": [90.6, 89.2, 90.0]}, "PBEsol": {"a_b_c_A": [5.209, 5.038, 5.072], "angles_deg": [90.6, 89.1, 90.0]}, "LDA": {"a_b_c_A": [5.142, 5.006, 5.034], "angles_deg": [90.7, 89.1, 90.0]}, "gap_eV": {"r²SCAN+rVV10": 4.15, "r²SCAN": 4.18, "PBEsol": 3.69, "LDA": 3.68, "HSE06": 5.28}, "last_filled_and_first_empty_levels'_shifts_from_the_polar_phase_eV": {"HSE06": [-0.09, -0.05]}, "lowest_sites_found": [{"what": "anion vacancy", "bonded_sites": ["Sc", "Zr", "Zr"], "nearest_dopant_A": 2.1, "nearest_vacancy_A": 4.7}, {"what": "anion vacancy", "bonded_sites": ["Hf", "Sc", "Zr"], "nearest_dopant_A": 2.0, "nearest_vacancy_A": 4.7}]}, "tetragonal (P4₂/nmc)": {"search": "PET-MAD relaxed 17 starts, of which 17 kept this phase, and r²SCAN+rVV10 refined 3.", "r²SCAN+rVV10": {"a_b_c_A": [5.216, 5.044, 5.055], "angles_deg": [90.4, 91.0, 90.0], "volume_per_cation_site_A3": 33.24, "by_element": {"Sc": {"bond_A": 2.142, "bader_charge_e": 2.12}, "Hf": {"bond_A": 2.138, "bader_charge_e": 2.73}, "Zr": {"coordination": 6.5, "bond_A": 2.15, "bader_charge_e": 2.69}, "O": {"coordination": 3.4, "bond_A": 2.144, "bader_charge_e": -1.36}}, "mean_stress_in_the_plane_GPa": 1.6, "rms_shift_from_the_pure_phase_A": 0.14, "share_of_Hf_and_Zr_with_eight_bonds_of_those_that_vacancies_allow": 1}, "r²SCAN": {"a_b_c_A": [5.235, 5.054, 5.112], "angles_deg": [92.0, 92.8, 90.0]}, "PBEsol": {"a_b_c_A": [5.209, 5.038, 5.082], "angles_deg": [91.9, 92.3, 90.0]}, "LDA": {"a_b_c_A": [5.142, 5.006, 5.0], "angles_deg": [90.2, 90.5, 90.0]}, "gap_eV": {"r²SCAN+rVV10": 4.52, "r²SCAN": 4.68, "PBEsol": 4.14, "LDA": 4.02, "HSE06": 5.67}, "last_filled_and_first_empty_levels'_shifts_from_the_polar_phase_eV": {"HSE06": [-0.09, 0.35]}, "lowest_sites_found": [{"what": "anion vacancy", "bonded_sites": ["Hf", "Hf", "Sc", "Zr"], "nearest_dopant_A": 2.1, "nearest_vacancy_A": 5.7}, {"what": "anion vacancy", "bonded_sites": ["Hf", "Sc", "Sc", "Zr"], "nearest_dopant_A": 2.0, "nearest_vacancy_A": 5.7}]}, "best-oriented polar": {"search": "PET-MAD relaxed 19 starts, of which 19 kept this phase, and r²SCAN+rVV10 refined 2.", "r²SCAN+rVV10": {"a_b_c_A": [5.216, 5.044, 5.084], "angles_deg": [89.5, 89.9, 90.0], "volume_per_cation_site_A3": 33.44, "by_element": {"Sc": {"coordination": 6.2, "bond_A": 2.136, "bader_charge_e": 2.12}, "Hf": {"coordination": 6.7, "bond_A": 2.126, "bader_charge_e": 2.73}, "Zr": {"coordination": 6.5, "bond_A": 2.137, "bader_charge_e": 2.68}, "O": {"coordination": 3.4, "bond_A": 2.133, "bader_charge_e": -1.36}}, "mean_stress_in_the_plane_GPa": 0.0}, "r²SCAN": {"a_b_c_A": [5.235, 5.054, 5.096], "angles_deg": [89.5, 89.9, 90.0]}, "PBEsol": {"a_b_c_A": [5.209, 5.038, 5.076], "angles_deg": [89.5, 89.9, 90.0]}, "LDA": {"a_b_c_A": [5.142, 5.006, 5.033], "angles_deg": [89.7, 89.7, 90.0]}, "gap_eV": {"r²SCAN+rVV10": 4.09, "r²SCAN": 4.11, "PBEsol": 3.64, "LDA": 3.68, "HSE06": 5.23}, "last_filled_and_first_empty_levels'_shifts_from_the_polar_phase_eV": {"HSE06": [0.0, 0.0]}}, "non-polar orthorhombic (Pbcn)": {"not_found": "It wasn't found without stress, so it wasn't tried as a film."}}, "r²SCAN+rVV10_structure_of_the_polar_phase": {"cell_A": [[10.431, 0.0, 0.0], [0.0, 10.088, 0.0], [0.02, 0.088, 10.168]], "fractional_positions": {"Sc": "0.0190 0.0048 0.9999; 0.2272 0.5199 0.2691; 0.5125 0.5108 0.4961; 0.4887 0.7297 0.7298", "Hf": "0.0164 0.0103 0.4947; 0.9824 0.2370 0.7456; 0.0127 0.5064 0.5039; 0.9826 0.7411 0.2476; 0.2658 0.2448 0.4990; 0.2645 0.7422 0.5005; 0.5090 0.2514 0.2740; 0.4871 0.2441 0.7506; 0.5119 0.5156 0.9925; 0.4846 0.7389 0.2465; 0.7291 0.0054 0.7542; 0.7696 0.2420 0.9968; 0.7667 0.2406 0.5013; 0.7650 0.7416 0.9928", "Zr": "0.9881 0.2424 0.2455; 0.0133 0.5017 0.0018; 0.9829 0.7448 0.7510; 0.2427 0.0100 0.2490; 0.2344 0.0051 0.7417; 0.2581 0.2355 0.9838; 0.2364 0.5106 0.7479; 0.2456 0.7371 0.0072; 0.5181 0.0259 0.0257; 0.5132 0.0005 0.5060; 0.7459 0.0023 0.2552; 0.7303 0.5103 0.2446; 0.7319 0.5081 0.7471; 0.7646 0.7390 0.4987", "O": "0.1442 0.1355 0.1206; 0.1212 0.1454 0.3699; 0.1309 0.1451 0.6186; 0.1187 0.1435 0.8681; 0.0958 0.3926 0.1697; 0.1740 0.4095 0.4347; 0.0670 0.4092 0.6811; 0.1859 0.4113 0.9275; 0.1262 0.6398 0.1310; 0.1110 0.6458 0.3795; 0.1335 0.6462 0.6275; 0.1081 0.6375 0.8784; 0.0877 0.8941 0.1698; 0.1821 0.9100 0.4200; 0.0686 0.9073 0.6659; 0.1838 0.8972 0.9077; 0.3908 0.1635 0.1328; 0.3719 0.1123 0.3769; 0.3856 0.1129 0.6266; 0.3695 0.0924 0.8829; 0.4102 0.3595 0.4031; 0.3160 0.3392 0.6771; 0.4244 0.3515 0.9192; 0.3777 0.6078 0.1241; 0.3621 0.6226 0.3706; 0.3789 0.6012 0.6193; 0.3645 0.6374 0.8752; 0.3509 0.8766 0.1224; 0.4254 0.8510 0.4086; 0.3266 0.8479 0.6640; 0.6448 0.1455 0.1335; 0.6220 0.1362 0.3859; 0.6360 0.1438 0.6332; 0.6142 0.1498 0.8851; 0.5580 0.4117 0.1656; 0.6657 0.3889 0.4038; 0.5687 0.4034 0.6706; 0.6798 0.4094 0.9266; 0.6293 0.6486 0.1184; 0.6157 0.6449 0.3673; 0.6338 0.6379 0.6166; 0.6139 0.6459 0.8685; 0.5744 0.9154 0.1902; 0.6832 0.9067 0.4329; 0.5675 0.9066 0.6789; 0.6559 0.9049 0.9326; 0.8914 0.1068 0.1248; 0.8699 0.1100 0.3766; 0.8831 0.1027 0.6230; 0.8611 0.1080 0.8717; 0.8260 0.3488 0.1680; 0.9274 0.3443 0.4240; 0.8198 0.3428 0.6714; 0.9346 0.3380 0.9224; 0.8815 0.6071 0.1234; 0.8634 0.6033 0.3742; 0.8844 0.6087 0.6257; 0.8624 0.6046 0.8750; 0.8207 0.8403 0.1707; 0.9296 0.8472 0.4172; 0.8147 0.8412 0.6796; 0.9238 0.8451 0.9236"}}, "notes_on_the_results": {"doubts": ["Of the Hf and Zr that could have eight bonds in the tetragonal cell, fewer keep them in r²SCAN (52%) and PBEsol (67%) than in r²SCAN+rVV10 (100%). So that cell has distorted there, and part of the difference between the functionals is one of structure."]}, "run_times": ["one phase's search with PET-MAD, and its r²SCAN+rVV10 relaxations in our DFT code, 5 runs (94 atoms): 1,087 to 2,029 s each on 4 vCPUs (AMD EPYC).", "one phase's search with PET-MAD, and its r²SCAN+rVV10 relaxations in our DFT code, 5 runs (94 atoms): 1,656 to 3,389 s each on 8 vCPUs (AMD EPYC).", "tighter r²SCAN+rVV10 relaxations of the phases in our DFT code, 6 runs (94 atoms): 54 to 97 s each on 8 vCPUs (AMD EPYC 9755, Intel Xeon).", "one phase's r²SCAN+rVV10 relaxations in our DFT code as a clamped film, with starts and steps from PET-MAD, 5 runs (94 atoms): 182 to 627 s each on 8 vCPUs (AMD EPYC, AMD EPYC 9755, Intel Xeon).", "r²SCAN+rVV10 single points in our DFT code, with a search for lower electronic states and Bader charges (94 atoms): 2,161 s on 8 vCPUs (AMD EPYC 9755).", "the phases, bands and saddle relaxed again in r²SCAN, in our DFT code, with steps from PET-MAD (94 atoms): 4,418 s on 8 vCPUs (AMD EPYC 9755).", "tighter r²SCAN relaxations of the phases in our DFT code (94 atoms): 293 s on 8 vCPUs (AMD EPYC 9755).", "r²SCAN single points in our DFT code, with a search for lower electronic states (94 atoms): 869 s on 8 vCPUs (AMD EPYC 9755).", "the phases, bands and saddle relaxed again in PBEsol, in our DFT code, with steps from PET-MAD (94 atoms): 1,494 s on 8 vCPUs (AMD EPYC 9755).", "tighter PBEsol relaxations of the phases in our DFT code (94 atoms): 254 s on 8 vCPUs (AMD EPYC 9755).", "PBEsol single points in our DFT code, with a search for lower electronic states (94 atoms): 184 s on 8 vCPUs (AMD EPYC 9755).", "the phases, bands and saddle relaxed again in LDA, in our DFT code, with steps from PET-MAD (94 atoms): 2,179 s on 8 vCPUs (AMD EPYC 9755).", "tighter LDA relaxations of the phases in our DFT code (94 atoms): 193 s on 8 vCPUs (AMD EPYC 9755).", "LDA single points in our DFT code, with a search for lower electronic states (94 atoms): 159 s on 8 vCPUs (AMD EPYC 9755).", "HSE06 single points in our DFT code, with a search for lower electronic states (94 atoms): 72 s on one H100."]}